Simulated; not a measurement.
{"formula": "BaSrAu4", "space_group": "P6/mmm", "property": "relaxed structure and formation energy", "method": {"name": "r²SCAN", "program": "our DFT code", "known_error": "On alloys and other crystals with few anions or none in our tests, it missed measured formation enthalpies by 0.05 eV per atom and volumes by 1.5% on average. Its competing phases and elements may have used any of our builds. Put on one zero, their energies agreed within 0.13 meV per atom in nine of ten, but about one magnetic run in fifty ended in another state."}, "notes": ["A learned potential took the relaxation's first steps, and DFT finished it. No distortion of lower symmetry was looked for, except any that an order of spins or orbitals brings, so the crystal may be unstable against one.", "The values with spin–orbit coupling rest on a further run, with no atom moved. All the others leave it out. In our tests on six compounds, our DFT code and VASP differed by 0.01 eV per atom on average in the coupling's effect on the formation energy.", "The hull is built from a list of measured and predicted phases of these elements, in the same method. Most of those were relaxed by a learned potential and then loosely by DFT, which in a few left the potential's cell as it was.", "In our tests the cohesive energies of 22 transition metals missed by 0.4 eV per atom on average, and a compound carries its elements' errors in proportion.", "The states at the Fermi level are averaged over about 0.1 eV.", "The formation energy is relative to bcc Ba, fcc Sr (ferromagnetic in r²SCAN, unlike the real metal; the moments lower that metal by about 8 meV per Sr atom) and fcc Au."], "values": {"formation_energy_eV_per_atom": -0.801, "energy_above_hull_meV_per_atom": 3, "cohesive_energy_eV_per_atom": 3.72, "band_gap_eV": 0.0, "states_at_fermi_level_per_eV_per_atom": 0.31, "unenhanced_sommerfeld_coefficient_mJ_per_K2_per_mol_of_atoms": 0.72, "density_g_per_cm3": 10.42, "volume_Å3_per_atom": 26.9, "magnetic_order": "none", "formation_energy_with_spin_orbit_eV_per_atom": -0.786, "band_gap_with_spin_orbit_eV": 0.0, "states_at_fermi_level_with_spin_orbit_per_eV_per_atom": 0.33, "dimensions_of_bonding": 3, "is_polar": false, "nearest_neighbours_Å": {"Au–Au": 2.77, "Sr–Au": 3.34, "Ba–Au": 3.53}, "neighbours": {"Ba": "12 Au at 3.53 Å and 2 Sr at 4.05 Å", "Sr": "12 Au at 3.34 Å and 2 Ba at 4.05 Å", "Au": "3 Au at 2.77 Å, 3 Sr at 3.34 Å and 3 Ba at 3.53 Å"}, "lowest_mixture_of_other_formulas": [{"formula": "BaAu2", "space_group": "P6/mmm", "share_of_atoms": 0.5, "formation_energy_eV_per_atom": -0.816, "structure_is_from": "the Materials Project"}, {"formula": "SrAu2", "space_group": "Imma", "share_of_atoms": 0.5, "formation_energy_eV_per_atom": -0.793, "structure_is_from": "the Materials Project"}], "energy_above_that_mixture_meV_per_atom": 3}, "structure": {"cell": {"a": 4.794, "c": 8.109}, "sites": [["Ba", "1a", 0, 0, 0], ["Sr", "1b", 0, 0, 0.5], ["Au", "4h", "1/3", "2/3", 0.2694]], "relaxed_in": "r²SCAN", "before_relaxation": {"source": "a guess, made by putting other elements into another crystal's structure, and relaxing or resizing it with learned potentials", "space_group": "P6/mmm", "cell": {"a": 4.791, "c": 8.101}, "sites": [["Ba", "1a", 0, 0, 0], ["Sr", "1b", 0, 0, 0.5], ["Au", "4h", "1/3", "2/3", 0.2654]]}}, "notes_on_the_results": {"notes": ["Another structure of this formula, one from Alexandria in space group Immm, lies 5 meV per atom above the crystal, which counts as a tie, and has nearly the same volume.", "The relaxed crystal is itself among the listed phases, one built by analogy with a form of BaCaAu₄.", "No lower state came from starting with parallel spins."]}, "run_times": {"relaxation_and_ground_state": ["The learned potential PET-MAD, first guess at the structure, which DFT may not use (6 atoms): 12 s on 4 vCPUs (AMD EPYC).", "Our DFT code, r²SCAN single point, 5 runs (6 atoms): from 7 s (75 k-points, spin-polarised) to 11 s (600 k-points) on 4 vCPUs (AMD EPYC), summing to 43 s.", "Our DFT code, r²SCAN relaxation (6 atoms, 320 k-points, 6 steps): 18 s on 4 vCPUs (AMD EPYC).", "Our DFT code, r²SCAN relaxation (6 atoms, 600 k-points, 5 steps): 8 s on 16 vCPUs (AMD EPYC).", "Our DFT code, r²SCAN single point with band energies (6 atoms, 320 k-points, bands at 128 k-points): 21 s on 4 vCPUs (AMD EPYC).", "Our DFT code, r²SCAN single point with density of states (6 atoms, 144 k-points, 1,152-point k-mesh for the density of states): 18 s on 4 vCPUs (AMD EPYC).", "Our DFT code, r²SCAN+SOC single point with density of states (6 atoms, 144 k-points, 1,152-point k-mesh for the density of states): 17 s on 16 vCPUs (AMD EPYC).", "Together these used 14 vCPU-minutes."]}}